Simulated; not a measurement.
{"formula": "V2FeGa", "space_group": "F-43m", "property": "Bader charges", "method": {"name": "r²SCAN, with Bader's analysis of the density", "program": "our DFT code", "known_error": "In our tests on over 100 crystals, our DFT code's and VASP's mean charges of an element differed by 0.01 e in the median, and by about 0.3 e at most, in perchlorates, where our DFT code's match a calculation with all the electrons."}, "notes": ["A Bader charge is not an oxidation state: in a salt it's usually smaller, and in an alloy it also counts how the atoms share the space.", "Our own script averages the atoms' charges, and gives any maximum of the density on a bond between two like atoms of a non-metal or metalloid to those atoms.", "Electrons between the atoms, as in an electride, count as an atom's unless the density has a maximum there.", "The remaining notes are on the crystal's structure and ground state.", "r²SCAN puts the magnetic metals Cr, Fe and Co too low in energy beside many of their compounds, so one that has been made can seem unstable, most of all where that element is among its competing phases.", "r²SCAN can give a metal moments that are too large, or that the real one lacks, and can choose the wrong order.", "r²SCAN's large moments on V made several metals' volumes over 5% too large in our tests."], "structure": {"cell": {"a": 5.922}, "sites": [["V", "4a", 0, 0, 0], ["V", "4c", 0.25, 0.25, 0.25], ["Fe", "4b", 0.5, 0.5, 0.5], ["Ga", "4d", 0.75, 0.75, 0.75]], "relaxed_in": "r²SCAN", "starting_structure": "a calculated one from the Open Quantum Materials Database"}, "values": {"mean_charges_e": {"V": 0.58, "Fe": -0.61, "Ga": -0.55}, "mean_basin_volumes_Å3": {"V": 11.4, "Fe": 14.3, "Ga": 14.9}}, "ground_state": {"method": "r²SCAN", "program": "our DFT code", "energy_above_hull_meV_per_atom": 41, "magnetic_order": "ferrimagnetic"}, "run_times": {"this_property": ["Our DFT code, r²SCAN single point with Bader charges (4 atoms, 16×16×16 k-mesh, spin-polarised): 99 s on 4 vCPUs (Intel Xeon)."]}}